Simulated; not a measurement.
{"formula": "Sm2Ti2O5S2", "space_group": "I4/mmm", "property": "infrared spectrum", "method": {"name": "r²SCAN, from the harmonic vibrations at Γ and the Born charges", "program": "our DFT code", "known_error": "In our tests of r²SCAN on 200 measured infrared and Raman lines of 41 crystals, half of the frequencies were within 1.6% and nine in ten within 7%, soft ones worst, but no intensity was compared with a measurement; none of those tests used our PAW files with 4f in the core."}, "notes": ["By symmetry, the optical modes are 4A1g + B1g + 5Eg, seen in Raman spectra alone; 4A2u + 5Eu, seen in infrared spectra alone; and B2u, seen in neither.", "Only a few kinds of bond are examined in naming a mode's motion, so it may also stretch others.", "The lines are at their harmonic, transverse frequencies. Stability away from Γ wasn't calculated. Intensities are areas, averaged over directions and for a mole of the formula as it's written. A relative one has the largest as 100, and is null where symmetry forbids the line. Brackets give the direction of the field that is absorbed. Only the main shares of the kinetic energy are given.", "The remaining notes are on the crystal's structure and ground state.", "Sm is calculated as trivalent, with its 4f electrons held in the core, so their moment and levels are left out. Its PAW file is pslibrary's, regenerated with an added f projector that was set by agreement with VASP.", "Sm's empty 4f level may really lie below the conduction band, and narrow the gap.", "The gap in r²SCAN is typically 20 to 30% too narrow, by our tests."], "values": {"infrared_active_lines": 9, "strongest_line_cm-1": 215, "its_intensity_km_per_mol": 6797, "total_intensity_km_per_mol": 20216, "highest_polar_longitudinal_frequency_cm-1": 1026, "lines": [{"frequency_cm-1": 63, "symmetry": "Eg", "relative_intensity": null, "raman_active": true, "kinetic_energy": "Sm 67%"}, {"frequency_cm-1": 114, "symmetry": "Eu (⊥ c)", "relative_intensity": 33, "raman_active": false, "kinetic_energy": "Ti 69%, Sm 17%"}, {"frequency_cm-1": 116, "symmetry": "A1g", "relative_intensity": null, "raman_active": true, "kinetic_energy": "Sm 88%"}, {"frequency_cm-1": 131, "symmetry": "Eg", "relative_intensity": null, "raman_active": true, "kinetic_energy": "Ti 86%"}, {"frequency_cm-1": 174, "symmetry": "A2u (∥ c)", "relative_intensity": 9, "raman_active": false, "kinetic_energy": "Ti 54%, S 34%"}, {"frequency_cm-1": 208, "symmetry": "A2u (∥ c)", "relative_intensity": 17, "raman_active": false, "kinetic_energy": "S 42%, Sm 38%, O 16%"}, {"frequency_cm-1": 215, "symmetry": "Eu (⊥ c)", "relative_intensity": 100, "raman_active": false, "kinetic_energy": "O 80%", "motion": "stretches Ti–O"}, {"frequency_cm-1": 225, "symmetry": "Eg", "relative_intensity": null, "raman_active": true, "kinetic_energy": "O 86%", "motion": "stretches Ti–O"}, {"frequency_cm-1": 234, "symmetry": "Eu (⊥ c)", "relative_intensity": 20, "raman_active": false, "kinetic_energy": "O 89%"}, {"frequency_cm-1": 244, "symmetry": "Eu (⊥ c)", "relative_intensity": 2, "raman_active": false, "kinetic_energy": "S 82%"}, {"frequency_cm-1": 270, "symmetry": "Eg", "relative_intensity": null, "raman_active": true, "kinetic_energy": "S 90%"}, {"frequency_cm-1": 280, "symmetry": "A1g", "relative_intensity": null, "raman_active": true, "kinetic_energy": "S 93%"}, {"frequency_cm-1": 295, "symmetry": "B2u", "relative_intensity": null, "raman_active": false, "kinetic_energy": "O 100%"}, {"frequency_cm-1": 307, "symmetry": "B1g", "relative_intensity": null, "raman_active": true, "kinetic_energy": "O 100%"}, {"frequency_cm-1": 356, "symmetry": "A1g", "relative_intensity": null, "raman_active": true, "kinetic_energy": "O 50%, Ti 44%"}, {"frequency_cm-1": 436, "symmetry": "A2u (∥ c)", "relative_intensity": 18, "raman_active": false, "kinetic_energy": "O 75%"}, {"frequency_cm-1": 499, "symmetry": "Eg", "relative_intensity": null, "raman_active": true, "kinetic_energy": "O 100%", "motion": "stretches Ti–O"}, {"frequency_cm-1": 500, "symmetry": "Eu (⊥ c)", "relative_intensity": 29, "raman_active": false, "kinetic_energy": "O 100%", "motion": "stretches Ti–O"}, {"frequency_cm-1": 578, "symmetry": "A1g", "relative_intensity": null, "raman_active": true, "kinetic_energy": "Ti 55%, O 44%"}, {"frequency_cm-1": 885, "symmetry": "A2u (∥ c)", "relative_intensity": 70, "raman_active": false, "kinetic_energy": "O 89%", "motion": "stretches Ti–O"}]}, "structure": {"cell": {"a": 3.816, "c": 23.136}, "sites": [["Sm", "4e", 0, 0, 0.3344], ["Ti", "4e", 0, 0, 0.0776], ["O", "2a", 0, 0, 0], ["O", "8g", 0, 0.5, 0.0972], ["S", "4e", 0, 0, 0.2038]], "relaxed_in": "r²SCAN", "starting_structure": "a measured one from the Crystallography Open Database"}, "ground_state": {"method": "r²SCAN", "program": "our DFT code", "energy_above_hull_meV_per_atom": 0, "magnetic_order_without_4f_moments": "none"}, "notes_on_the_results": {"notes": ["The Born charges, as means over directions and each element's atoms, are 3.80 for Sm, 6.60 for Ti, −3.17 for O and −2.47 for S. A line's dipole needn't follow from the mean Born charges, since their principal values run from −8.25 to −0.82 for O."]}, "run_times": {"this_property": ["Our DFT code, r²SCAN DFPT Γ-point phonons, permittivity and Born charges with their ground state (11 atoms, 128 k-points, 512-point k-mesh for the field's response in a reduced basis, 1,536-point k-mesh for the sum of the electric susceptibility): 7.8 min on 16 vCPUs (AMD EPYC)."]}}